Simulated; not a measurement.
{"formula": "BaZnPb", "space_group": "P6_3/mmc", "property": "relaxed structure and formation energy", "method": {"name": "r²SCAN", "program": "our DFT code", "known_error": "On alloys and other crystals with few anions or none in our tests, it missed measured formation enthalpies by 0.05 eV per atom and volumes by 1.5% on average. Its competing phases and elements may have used one too. Put on one zero, their energies agreed within 0.13 meV per atom in nine of ten, but about one magnetic run in fifty ended in another state."}, "notes": ["A learned potential took the relaxation's first steps, and DFT finished it. No distortion of lower symmetry was looked for, except any that an order of spins or orbitals brings, so the crystal may be unstable against one.", "The values with spin–orbit coupling rest on a further run, with no atom moved. All the others leave it out. In our tests on six compounds, our DFT code and VASP differed by 0.01 eV per atom on average in the coupling's effect on the formation energy.", "The hull is built from a list of measured and predicted phases of these elements, in the same method. Most of those were relaxed by a learned potential and then loosely by DFT, which in a few left the potential's cell as it was.", "Without spin–orbit coupling, which lowers free atoms of Tl, Pb, Bi and Po, the cohesive energy is too high.", "The states at the Fermi level are averaged over about 0.1 eV.", "The formation energy is relative to bcc Ba, hcp Zn and fcc Pb."], "values": {"formation_energy_eV_per_atom": -0.555, "energy_above_hull_meV_per_atom": 19, "cohesive_energy_eV_per_atom": 2.66, "band_gap_eV": 0.0, "states_at_fermi_level_per_eV_per_atom": 0.13, "unenhanced_sommerfeld_coefficient_mJ_per_K2_per_mol_of_atoms": 0.32, "density_g_per_cm3": 6.87, "volume_Å3_per_atom": 33.02, "magnetic_order": "none", "formation_energy_with_spin_orbit_eV_per_atom": -0.572, "band_gap_with_spin_orbit_eV": 0.0, "states_at_fermi_level_with_spin_orbit_per_eV_per_atom": 0.16, "dimensions_of_bonding": 3, "is_polar": false, "nearest_neighbours_Å": {"Zn–Pb": 2.77, "Ba–Zn": 3.72}, "neighbours": {"Ba": "6 Zn at 3.72 Å and 6 Pb at 3.72 Å", "Zn": "3 Pb at 2.77 Å and 6 Ba at 3.72 Å", "Pb": "3 Zn at 2.77 Å and 6 Ba at 3.72 Å"}, "lowest_mixture_of_other_formulas": [{"formula": "BaPb", "space_group": "Cmcm", "share_of_atoms": 0.564, "formation_energy_eV_per_atom": -0.792, "structure_is_from": "the Materials Project"}, {"formula": "BaZn13", "space_group": "Fm-3c", "share_of_atoms": 0.359, "formation_energy_eV_per_atom": -0.216, "structure_is_from": "the Materials Project"}, {"formula": "BaPb2", "space_group": "P-3m1", "share_of_atoms": 0.077, "formation_energy_eV_per_atom": -0.648, "structure_is_by_analogy": true}], "energy_above_that_mixture_meV_per_atom": 19}, "measured": ["Measured at an unlisted temperature: a = 4.801 Å and c = 9.722 Å (Merlo et al., Journal of the Less-Common Metals 171, 329, 1991; COD 1527802). The relaxed volume is 2.1% larger.", "Measured: volume 32.34 Å³/atom (diffraction)."], "structure": {"cell": {"a": 4.804, "c": 9.911}, "sites": [["Ba", "2a", 0, 0, 0], ["Zn", "2c", "1/3", "2/3", 0.25], ["Pb", "2d", "1/3", "2/3", 0.75]], "relaxed_in": "r²SCAN", "before_relaxation": {"source": "a measured one from the Crystallography Open Database", "space_group": "P6_3/mmc", "cell": {"a": 4.801, "c": 9.722}, "sites": [["Ba", "2a", 0, 0, 0], ["Zn", "2c", "1/3", "2/3", 0.25], ["Pb", "2d", "1/3", "2/3", 0.75]]}}, "notes_on_the_results": {"notes": ["Learned potentials relaxed some other structures of this formula and put them higher, and DFT didn't calculate them. The nearest is in space group C2/m, and is estimated to lie about 60 meV per atom higher.", "The relaxed crystal is itself among the listed phases, one from the Materials Project, and the Materials Project or the COD lists a sample in its space group.", "No lower state came from starting with parallel spins.", "It has no gap, as the valence and conduction bands overlap, by at least 0.36 eV.", "With spin–orbit coupling it has no gap, as the valence and conduction bands overlap by at least 0.38 eV. Without it there is none, as they overlap by at least 0.36 eV. The two overlaps come from different k-points, so a change in them needn't all be the coupling's."]}, "run_times": {"relaxation_and_ground_state": ["Our DFT code, r²SCAN single point, 5 runs (6 atoms): from 7 s (256 k-points, light settings) to 13 s (256 k-points, spin-polarised, light settings) on 4 vCPUs (AMD EPYC), summing to 51 s.", "Our DFT code, r²SCAN relaxation, 2 runs (6 atoms): 10 s (108 k-points, 5 steps) and 15 s (256 k-points, 3 steps) on 4 vCPUs (AMD EPYC).", "Our DFT code, r²SCAN single point with band energies, 3 runs (6 atoms, 256 k-points): from 10 s (bands at 26 k-points) to 18 s (bands at 114 k-points) on 4 vCPUs (AMD EPYC), summing to 38 s.", "Our DFT code, r²SCAN single point with band energies (6 atoms, 256 k-points, bands at 309 k-points): 10 s on 16 vCPUs (AMD EPYC).", "Our DFT code, r²SCAN single point with density of states (6 atoms, 108 k-points, 864-point k-mesh for the density of states): 11 s on 4 vCPUs (AMD EPYC).", "Our DFT code, r²SCAN+SOC single point with density of states (6 atoms, 108 k-points, 864-point k-mesh for the density of states): 10 s on 16 vCPUs (AMD EPYC).", "Our DFT code, r²SCAN+SOC single point with band energies (6 atoms, 108 k-points, bands at 9 k-points): 16 s on 4 vCPUs (AMD EPYC).", "Together these used 15 vCPU-minutes."]}}